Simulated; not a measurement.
{"material": "amorphous SiO₂/largely crystalline HfO₂ with an oxide layer of Ta, at 3.6×10¹⁴ cations/cm²", "family": "thinner and thicker dipole layers between amorphous silica and largely crystalline hafnia", "design": {"dopant": "Ta", "codopant": null, "share": 50, "cations": 4}, "added_cations_1e14_per_cm2": {"Ta": 3.63}, "method": "Learned potentials made this structure. NEP89 quenched the two films, and PET-MAD relaxed them, and then, with every mass set to 25 u, melted the middle of the stack at 5000 K, held it at 3200 K for 4.5 ps, cooled it to 1400 K in 9 ps and then to 100 K, and relaxed it. r²SCAN at 500 eV (PAW, Γ point, dipole correction) then relaxed it for up to 12 steps, towards 0.12 eV/Å. Atoms tagged 0 stayed where the potentials put them, and those tagged 2 moved as one body. The undoped stacks' and crystalline oxides' values were calculated beforehand in the DFT code, with the same PAW files. A threshold shift is the vacuum step of a blank, which is the same stack with a layer of HfO₂, less this stack's. The blank's layer has as many cations as this one. What HSE06 adds to the blank is taken from a blank with eight. No cell was tested for whether bonds still join the silica to the hafnia.", "check_against_measurements": "At this dose the method failed its check. With La, Al and Y, mean shifts from the blank were 0.165 V off, where predicting no shift gives 0.166, though the three came out in the measured order. From the stack with no layer, which wasn't the check's zero, they were 0.05 V off. The measured values were interpolated or scaled from other doses, and the other elements and quantities are unchecked at this one. Measured with Ta alone, in other stacks: about +0.1 V from a cap of unknown dose (Sato et al., VLSI Symposium 2008).", "limits": "There is no silicon channel, gate metal or fixed charge, and the layer was put at the interface by hand. The potentials have no explicit long-range electrostatics. PET-MAD's energies favour large dipoles more than r²SCAN's do, so it probably exaggerates differences between layers. The slab's free faces can set its gap. The melt's height is fixed by an assumed volume for each oxide, which the added thickness mostly repeats.", "note": "This is one small glass. Its step scatters from glass to glass by 0.6 to 1.2 V, depending on the layer, so only the mean of many is a prediction. A state's shares are as the DFT code divides it among the atoms, and another division would give other shares.", "zero_of_the_shifts": "The blank only adds HfO₂ to HfO₂, which should shift nothing, yet its vacuum step lies 0.21 ± 0.05 V from that of the stack with no layer, for an unknown cause. So the zero of these shifts is unsure by about that much, and those from the blank were mostly more negative than the measured ones.", "threshold_shift_of_all_cells_V": {"mean": -0.264, "standard_error": 0.068, "cells": 128, "mean_from_the_stack_with_no_layer": -0.051}, "r2SCAN": {"vacuum_step_hafnia_less_silica_eV": -2.114, "slab_gap_eV": 4.358, "highest_filled_state_shares": {"O": 0.96, "Si": 0.02, "Hf": 0.01, "Ta": 0.02}, "lowest_empty_state_shares": {"O": 0.4, "Si": 0.0, "Hf": 0.6, "Ta": 0.0}, "threshold_shift_V": 0.994, "largest_force_left_eV_per_angstrom": 0.099, "dopants": {"Ta": {"effective_coordination_number": 4.66, "oxygen_bond_angstrom": 1.92, "share_of_its_oxygens_on_Si": 0.29, "share_of_its_oxygens_on_Hf": 0.65}}, "Si_O_Si_bridges": 45, "oxygens_on_one_Si": 6, "O_O_bonds": 0}, "HSE06_on_that_structure": {"vacuum_step_hafnia_less_silica_eV": -2.251, "slab_gap_eV": 5.414}, "structure_from_the_learned_potentials": {"cell_angstrom": [10.5, 10.5, 28.0], "elements": "O O O O Si O O Si O O O Si O O Si O O Si O O O O O O O O O O Si O Si O Si O O Si O Si O O O O Si O Si O O Si O O Si Si Si O O Si O O O O O Si Si O Si Si O Si Si Si O O O O O O O O O O O Hf Hf O Hf Hf O O O O O O O O O O O O O Hf O Hf O Hf O O O Hf O O O O Hf O O O O O Hf O Hf O Hf Hf Hf Hf Hf Hf Hf Hf O O O Hf Hf O O Hf O O O Hf O Hf Ta O O Ta O O O Ta O Ta O O O O", "tags": "10111101010011110011001101001001100010001001010101010111000000010100100111211111222121211122212122222212121112221111221211211111212212222222111211111111111111", "positions_angstrom": [[0.968, 1.956, 9.93], [8.316, 8.392, 5.47], [4.583, 3.937, 11.712], [1.735, 10.296, 12.55], [1.097, 2.614, 11.419], [8.946, 4.606, 12.345], [6.318, 6.711, 5.291], [4.183, 2.379, 11.508], [1.421, 1.264, 5.545], [6.67, 0.512, 10.269], [6.534, 1.057, 5.97], [5.37, 5.598, 5.983], [4.689, 9.381, 10.377], [4.418, 4.984, 9.442], [9.031, 8.987, 11.287], [0.889, 4.21, 11.27], [9.181, 1.003, 5.611], [1.27, 0.757, 8.842], [9.013, 0.123, 11.337], [7.117, 0.097, 12.969], [0.269, 9.429, 5.746], [5.67, 9.144, 5.778], [8.212, 8.203, 12.442], [3.419, 7.442, 9.159], [2.613, 5.385, 7.586], [6.782, 4.868, 10.879], [7.86, 4.992, 8.147], [8.038, 2.604, 7.328], [5.19, 5.166, 10.848], [3.978, 0.631, 5.746], [2.709, 4.539, 6.202], [9.736, 5.969, 10.272], [3.972, 7.947, 10.608], [3.137, 3.019, 6.499], [5.168, 0.045, 8.043], [8.206, 8.943, 8.37], [1.501, 9.964, 9.807], [0.126, 0.5, 6.128], [1.202, 4.577, 5.609], [2.591, 0.856, 7.915], [2.626, 2.314, 11.927], [9.595, 8.329, 7.791], [6.825, 8.054, 6.052], [4.891, 6.737, 11.258], [2.78, 1.459, 6.414], [4.364, 1.625, 10.064], [8.992, 4.563, 5.808], [8.002, 3.851, 11.251], [10.44, 6.802, 5.817], [7.566, 2.418, 11.806], [10.389, 5.257, 6.29], [1.491, 9.302, 11.313], [3.793, 6.082, 8.426], [0.066, 8.539, 11.404], [8.927, 3.617, 9.918], [7.558, 0.814, 11.602], [3.939, 5.173, 5.314], [8.042, 10.459, 7.804], [7.034, 8.044, 7.681], [0.086, 0.824, 7.741], [4.993, 6.322, 7.383], [9.786, 8.22, 6.176], [7.77, 4.099, 6.798], [8.228, 8.645, 9.927], [9.235, 4.966, 9.017], [5.194, 0.259, 9.659], [6.305, 4.276, 6.139], [5.329, 0.082, 6.42], [10.278, 5.312, 11.711], [7.97, 1.132, 6.693], [10.423, 5.112, 7.925], [2.643, 8.171, 11.481], [6.25, 1.922, 15.185], [2.149, 8.632, 17.722], [5.525, 7.103, 22.655], [9.949, 7.114, 19.067], [4.225, 3.659, 19.094], [5.507, 8.904, 13.873], [4.34, 0.046, 19.045], [4.275, 5.244, 16.837], [8.287, 1.851, 20.892], [1.567, 8.848, 22.281], [4.154, 0.1, 21.182], [4.322, 8.84, 16.708], [9.401, 3.601, 21.182], [5.478, 5.21, 18.482], [5.566, 5.346, 20.699], [9.615, 3.647, 19.074], [7.185, 8.744, 18.122], [6.661, 0.912, 17.68], [7.967, 7.097, 22.707], [2.715, 0.099, 22.706], [3.038, 5.35, 20.893], [2.402, 2.803, 14.782], [0.274, 7.101, 22.653], [3.487, 0.33, 14.716], [5.525, 3.599, 22.657], [0.317, 8.847, 20.696], [2.715, 3.599, 22.709], [1.567, 5.349, 22.281], [7.966, 0.098, 22.705], [6.819, 8.848, 22.282], [2.006, 6.047, 18.161], [1.568, 1.847, 22.281], [6.444, 3.448, 17.942], [0.316, 5.35, 20.695], [9.185, 1.614, 16.946], [0.403, 8.95, 18.585], [4.543, 7.055, 18.907], [3.038, 1.85, 20.893], [8.289, 8.848, 20.892], [8.287, 5.35, 20.891], [8.311, 10.097, 17.268], [4.912, 1.477, 12.586], [0.459, 6.137, 12.965], [9.845, 8.919, 16.986], [7.966, 3.601, 22.709], [5.565, 1.841, 20.699], [3.009, 7.006, 16.777], [0.315, 1.84, 20.697], [2.805, 3.686, 16.477], [9.513, 0.067, 19.059], [6.818, 1.847, 22.283], [5.324, 8.86, 18.474], [2.749, 10.409, 16.683], [0.238, 5.331, 18.519], [0.051, 1.893, 18.457], [7.474, 2.588, 16.481], [4.152, 3.6, 21.185], [5.127, 1.879, 18.541], [2.715, 7.099, 22.707], [5.566, 8.847, 20.699], [1.71, 7.865, 15.261], [9.404, 0.1, 21.18], [6.818, 5.349, 22.283], [3.038, 8.849, 20.892], [0.275, 3.601, 22.651], [4.153, 7.101, 21.182], [5.525, 0.1, 22.655], [0.274, 0.099, 22.653], [1.995, 5.406, 15.555], [5.444, 0.474, 14.134], [1.245, 3.398, 17.656], [9.404, 7.1, 21.18], [7.27, 8.498, 14.076], [7.651, 9.778, 15.379], [7.976, 4.305, 15.533], [1.785, 1.175, 13.932], [7.211, 5.996, 17.715], [10.083, 5.74, 16.562], [1.435, 0.463, 18.182], [8.127, 6.037, 16.09], [3.697, 1.806, 17.08], [0.542, 6.527, 14.839], [0.394, 2.054, 12.784], [1.105, 0.413, 15.455], [6.791, 6.912, 15.049], [9.239, 7.246, 14.851]]}, "structure_after_r2SCAN": {"cell_angstrom": [10.5, 10.5, 28.0], "elements": "O O O O Si O O Si O O O Si O O Si O O Si O O O O O O O O O O Si O Si O Si O O Si O Si O O O O Si O Si O O Si O O Si Si Si O O Si O O O O O Si Si O Si Si O Si Si Si O O O O O O O O O O O Hf Hf O Hf Hf O O O O O O O O O O O O O Hf O Hf O Hf O O O Hf O O O O Hf O O O O O Hf O Hf O Hf Hf Hf Hf Hf Hf Hf Hf O O O Hf Hf O O Hf O O O Hf O Hf Ta O O Ta O O O Ta O Ta O O O O", "tags": "10111101010011110011001101001001100010001001010101010111000000010100100111211111222121211122212122222212121112221111221211211111212212222222111211111111111111", "positions_angstrom": [[0.966, 2.027, 9.842], [8.316, 8.392, 5.47], [4.526, 3.908, 11.706], [1.577, 10.33, 12.507], [1.0, 2.703, 11.316], [8.853, 4.588, 12.33], [6.318, 6.711, 5.291], [4.053, 2.374, 11.476], [1.421, 1.264, 5.545], [6.564, 0.512, 10.302], [6.534, 1.057, 5.97], [5.37, 5.598, 5.983], [4.579, 9.39, 10.362], [4.385, 4.972, 9.441], [8.916, 9.026, 11.291], [0.818, 4.313, 11.258], [9.181, 1.003, 5.611], [1.27, 0.757, 8.842], [8.872, 0.144, 11.424], [6.912, 0.098, 13.019], [0.269, 9.429, 5.746], [5.67, 9.144, 5.778], [7.996, 8.233, 12.35], [3.385, 7.426, 9.166], [2.613, 5.385, 7.586], [6.716, 4.861, 10.86], [7.86, 4.992, 8.147], [8.038, 2.604, 7.328], [5.125, 5.154, 10.857], [3.978, 0.631, 5.746], [2.709, 4.539, 6.202], [9.628, 6.01, 10.247], [3.892, 7.947, 10.626], [3.137, 3.019, 6.499], [5.168, 0.045, 8.043], [8.206, 8.943, 8.37], [1.438, 9.973, 9.808], [0.126, 0.5, 6.128], [1.202, 4.577, 5.609], [2.591, 0.856, 7.915], [2.491, 2.389, 11.906], [9.595, 8.329, 7.791], [6.825, 8.054, 6.052], [4.806, 6.723, 11.276], [2.78, 1.459, 6.414], [4.251, 1.628, 10.03], [8.992, 4.563, 5.808], [7.917, 3.829, 11.232], [10.44, 6.802, 5.817], [7.438, 2.424, 11.819], [10.389, 5.257, 6.29], [1.388, 9.296, 11.3], [3.793, 6.082, 8.426], [-0.054, 8.566, 11.402], [8.905, 3.618, 9.932], [7.403, 0.816, 11.661], [3.939, 5.173, 5.314], [8.042, 10.459, 7.804], [7.034, 8.044, 7.681], [0.086, 0.824, 7.741], [4.993, 6.322, 7.383], [9.786, 8.22, 6.176], [7.77, 4.099, 6.798], [8.18, 8.678, 9.914], [9.235, 4.966, 9.017], [5.106, 0.262, 9.654], [6.305, 4.276, 6.139], [5.329, 0.082, 6.42], [10.14, 5.354, 11.679], [7.97, 1.132, 6.693], [10.423, 5.112, 7.925], [2.538, 8.166, 11.47], [5.692, 1.928, 15.089], [1.459, 8.688, 17.691], [4.704, 7.158, 22.469], [9.173, 7.172, 18.881], [3.452, 3.731, 18.904], [5.077, 8.867, 13.343], [3.561, 0.095, 18.836], [3.576, 5.316, 16.701], [7.467, 1.906, 20.706], [0.747, 8.903, 22.095], [3.333, 0.154, 20.996], [3.63, 8.861, 16.57], [8.581, 3.656, 20.996], [4.764, 5.269, 18.323], [4.745, 5.401, 20.513], [8.799, 3.691, 18.877], [6.474, 8.802, 18.056], [5.97, 0.986, 17.593], [7.146, 7.152, 22.521], [1.894, 0.154, 22.52], [2.218, 5.405, 20.708], [1.899, 2.917, 14.703], [-0.546, 7.156, 22.467], [3.094, 0.414, 14.718], [4.704, 3.654, 22.471], [-0.503, 8.902, 20.51], [1.895, 3.654, 22.523], [0.746, 5.404, 22.095], [7.146, 0.153, 22.519], [5.999, 8.903, 22.096], [1.264, 6.054, 18.072], [0.747, 1.902, 22.095], [5.701, 3.519, 17.804], [-0.505, 5.405, 20.509], [8.488, 1.619, 16.754], [-0.356, 9.014, 18.407], [3.77, 7.111, 18.724], [2.218, 1.905, 20.707], [7.469, 8.903, 20.706], [7.466, 5.405, 20.705], [7.542, 10.137, 17.104], [4.709, 1.393, 12.526], [0.146, 6.286, 12.919], [9.118, 9.02, 16.785], [7.145, 3.656, 22.523], [4.745, 1.896, 20.513], [2.31, 7.065, 16.741], [-0.506, 1.895, 20.511], [2.116, 3.774, 16.431], [8.73, 0.112, 18.889], [5.997, 1.902, 22.097], [4.607, 8.91, 18.34], [2.124, 10.463, 16.639], [-0.533, 5.375, 18.346], [-0.698, 1.941, 18.286], [6.825, 2.68, 16.38], [3.332, 3.655, 20.999], [4.411, 1.949, 18.39], [1.895, 7.154, 22.521], [4.746, 8.902, 20.513], [1.06, 7.978, 15.242], [8.583, 0.155, 20.994], [5.998, 5.404, 22.097], [2.218, 8.904, 20.706], [-0.546, 3.656, 22.465], [3.333, 7.156, 20.996], [4.705, 0.155, 22.469], [-0.546, 0.154, 22.467], [1.278, 5.482, 15.507], [5.043, 0.352, 14.093], [0.48, 3.444, 17.521], [8.583, 7.155, 20.994], [6.797, 8.483, 13.811], [6.678, 9.694, 15.309], [7.312, 4.342, 15.363], [1.451, 1.244, 13.84], [6.446, 6.087, 17.48], [9.354, 5.807, 16.412], [0.678, 0.504, 18.037], [7.415, 6.086, 15.882], [2.962, 1.888, 16.993], [-0.078, 6.644, 14.769], [0.178, 2.092, 12.578], [0.631, 0.477, 15.294], [6.169, 6.872, 14.697], [8.584, 7.335, 14.719]]}, "run_times": ["melt and quench of 2 cells with the learned potential PET-MAD, 64 runs (158 atoms): 1,997 to 5,531 s each on 4 vCPUs (AMD EPYC, Intel Xeon).", "r²SCAN relaxation, 128 runs (158 atoms): 118 to 1,079 s each on 16 vCPUs (AMD EPYC, Intel Xeon).", "HSE06 single point, 4 runs (158 atoms): 459 to 984 s each on 16 vCPUs (AMD EPYC, Intel Xeon)."]}